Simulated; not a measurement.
{"formula": "ScPdAu", "space_group": "I4mm", "property": "relaxed structure and formation energy", "method": {"name": "r²SCAN", "program": "dft", "known_error": "On alloys and other crystals with few anions or none in our tests, it missed measured formation enthalpies by 0.05 eV per atom and volumes by 1.5% on average. Its competing phases and elements may have used any of our builds. Put on one zero, their energies agreed within 0.13 meV per atom in nine of ten, but about one magnetic run in fifty ended in another state."}, "notes": ["A learned potential took the relaxation's first steps, and DFT finished it. No distortion of lower symmetry was looked for, except any that an order of spins or orbitals brings, so the crystal may be unstable against one.", "The values with spin–orbit coupling rest on a further run, with no atom moved. All the others leave it out.", "The hull is built from a list of measured and predicted phases of these elements, in the same method. Most of those were relaxed by a learned potential and then loosely by DFT, which in a few left the potential's cell as it was.", "In our tests the cohesive energies of 22 transition metals missed by 0.4 eV per atom on average, and a compound carries its elements' errors in proportion.", "The states at the Fermi level are averaged over about 0.1 eV.", "The formation energy is relative to hcp Sc (ferromagnetic in r²SCAN, unlike the real metal; the moments lower that metal by about 40 meV per Sc atom), fcc Pd (ferromagnetic in r²SCAN, unlike the real metal; the moments lower that metal by about 10 meV per Pd atom) and fcc Au.", "Our list of phases has no other structure of this formula, so none was compared."], "values": {"formation_energy_eV_per_atom": -0.871, "energy_above_hull_meV_per_atom": 21, "cohesive_energy_eV_per_atom": 4.72, "band_gap_eV": 0.0, "states_at_fermi_level_per_eV_per_atom": 0.54, "unenhanced_sommerfeld_coefficient_mJ_per_K2_per_mol_of_atoms": 1.28, "density_g_per_cm3": 10.98, "volume_Å3_per_atom": 17.57, "magnetic_order": "none", "formation_energy_with_spin_orbit_eV_per_atom": -0.88, "band_gap_with_spin_orbit_eV": 0.0, "states_at_fermi_level_with_spin_orbit_per_eV_per_atom": 0.54, "dimensions_of_bonding": 3, "is_polar": true, "nearest_neighbours_Å": {"Sc–Pd": 2.81, "Pd–Au": 2.85}, "neighbours": {"Sc": "5 Pd (4 at 2.81 and 1 at 3.02 Å), 5 Au (4 at 2.86 and 1 at 2.92 Å) and 4 Sc at 3.46 Å", "Pd": "5 Sc (4 at 2.81 and 1 at 3.02 Å) and 5 Au (1 at 2.85 and 4 at 2.90 Å)", "Au": "5 Pd (1 at 2.85 and 4 at 2.90 Å) and 5 Sc (4 at 2.86 and 1 at 2.92 Å)"}, "shortest_distances_of_other_pairs_Å": {"Pd–Pd": 3.46, "Au–Au": 3.46}, "lowest_mixture_of_other_formulas": [{"formula": "ScAu2", "space_group": "I4/mmm", "share_of_atoms": 0.467, "formation_energy_eV_per_atom": -0.874, "structure_is_from": "the Materials Project"}, {"formula": "Sc3Pd5", "space_group": "Cmcm", "share_of_atoms": 0.356, "formation_energy_eV_per_atom": -0.917, "structure_is_from": "OQMD"}, {"formula": "Sc2Pd5Au", "space_group": "Pbam", "share_of_atoms": 0.178, "formation_energy_eV_per_atom": -0.895, "structure_is_from": "OQMD"}], "energy_above_that_mixture_meV_per_atom": 21}, "structure": {"cell": {"a": 3.465, "c": 8.779}, "sites": [["Sc", "2a", 0, 0, 0], ["Pd", "2a", 0, 0, 0.3436], ["Au", "2a", 0, 0, 0.6679]], "relaxed_in": "r²SCAN", "before_relaxation": {"source": "a calculated one from the Alexandria database", "space_group": "I4mm", "cell": {"a": 3.489, "c": 8.851}, "sites": [["Sc", "2a", 0, 0, 0], ["Pd", "2a", 0, 0, 0.3444], ["Au", "2a", 0, 0, 0.668]]}}, "notes_on_the_results": {"notes": ["No lower state came from starting with parallel or opposed spins."]}, "run_times": {"relaxation_and_ground_state": ["The learned potential PET-MAD, first guess at the structure, which DFT may not use (3 atoms): 10 s on 4 vCPUs (AMD EPYC).", "r²SCAN single point, 8 runs: from 6 s (3 atoms, 576 k-points, light settings) to 24 s (6 atoms, 288 k-points, spin-polarised, light settings) on 4 vCPUs (AMD EPYC), summing to 1.7 min.", "r²SCAN relaxation (3 atoms, 864 k-points, 6 steps): 14 s on 4 vCPUs (AMD EPYC).", "r²SCAN relaxation (3 atoms, 4,000 k-points, 5 steps): 14 s on 16 vCPUs (AMD EPYC).", "r²SCAN single point with band energies (3 atoms, 864 k-points, bands at 348 k-points): 19 s on 4 vCPUs (AMD EPYC).", "r²SCAN single point with density of states (3 atoms, 3,087 k-points): 18 s on 4 vCPUs (AMD EPYC).", "r²SCAN+SOC single point with density of states (3 atoms, 3,087 k-points): 14 s on 16 vCPUs (AMD EPYC).", "Together these used 18 vCPU-minutes."]}}